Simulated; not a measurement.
{"material": "amorphous SiO₂/largely crystalline HfO₂ with an oxide layer of 50% Nb and 50% Tb", "family": "dipole layers between amorphous silica and largely crystalline hafnia", "design": {"dopant": "Nb", "codopant": "Tb", "share": 50}, "added_cations_1e14_per_cm2": {"Nb": 3.63, "Tb": 3.63}, "method": "Learned potentials made this structure. NEP89 quenched the two films, and PET-MAD relaxed them, and then, with every mass set to 25 u, melted the middle of the stack at 5000 K, held it at 3200 K for 4.5 ps, cooled it to 1400 K in 9 ps and then to 100 K, and relaxed it. r²SCAN in our DFT code at 500 eV (PAW, Γ point, dipole correction) then relaxed it for up to 12 steps, towards 0.12 eV/Å. Atoms tagged 0 stayed where the potentials put them, and those tagged 2 moved as one body. The undoped stacks' and crystalline oxides' values were calculated beforehand in our DFT code, with the same PAW files. A threshold shift is the vacuum step of a blank, which is the same stack with a layer of HfO₂, less this stack's. The learned potential is poor for open 4f shells, so it melted Y in place of Tb, and only the DFT relaxation tells the two apart. There Tb is trivalent, with its 4f electrons held in the core, so their levels are left out of the gap.", "check_against_measurements": "This method missed its check: for six elements, differences between mean shifts were 0.32 V off, where 0.25 was allowed and predicting no change gives 0.44. That supports a large change's direction, and not its size. The other quantities are unchecked. No measured shift was compared for Nb. No measured shift was compared for Tb.", "limits": "There is no silicon channel, gate metal or fixed charge, and the layer was put at the interface by hand. The potentials have no explicit long-range electrostatics. PET-MAD's energies favour large dipoles more than r²SCAN's do, so it probably exaggerates differences between layers. The slab's free faces can set its gap. The melt's height is fixed by an assumed volume for each oxide, which the added thickness mostly repeats.", "note": "This is one small glass. Its step scatters from glass to glass by 0.6 to 1.2 V, depending on the layer, so only the mean of many is a prediction. A state's shares are as our DFT code divides it among the atoms, and another division would give other shares.", "caution": "Some of these results are doubtful; see the notes after them.", "zero_of_the_shifts": "The blank only adds HfO₂ to HfO₂, which should shift nothing, yet its vacuum step lies 0.26 ± 0.05 V from that of the stack with no layer, for an unknown cause. So the zero of these shifts is unsure by about that much, and those from the blank were mostly more negative than the measured ones. This layer's mean shift is negative from the blank and positive from the stack with no layer, so the calculation doesn't show which way it moves a threshold.", "threshold_shift_of_all_cells_V": {"mean": -0.138, "standard_error": 0.072, "cells": 128, "mean_from_the_stack_with_no_layer": 0.127}, "r2SCAN": {"vacuum_step_hafnia_less_silica_eV": -1.689, "slab_gap_eV": 3.377, "highest_filled_state_shares": {"O": 0.94, "Si": 0.01, "Hf": 0.02, "Tb": 0.02, "Nb": 0.0}, "lowest_empty_state_shares": {"O": 0.32, "Si": 0.0, "Hf": 0.06, "Tb": 0.01, "Nb": 0.6}, "threshold_shift_V": 0.32, "largest_force_left_eV_per_angstrom": 0.965, "dopants": {"Nb": {"effective_coordination_number": 5.59, "oxygen_bond_angstrom": 1.985, "share_of_its_oxygens_on_Si": 0.19, "share_of_its_oxygens_on_Hf": 0.71}, "Tb": {"effective_coordination_number": 5.76, "oxygen_bond_angstrom": 2.289, "share_of_its_oxygens_on_Si": 0.24, "share_of_its_oxygens_on_Hf": 0.8}}, "Si_O_Si_bridges": 42, "oxygens_on_one_Si": 12, "O_O_bonds": 0}, "structure_from_the_learned_potentials": {"cell_angstrom": [10.5, 10.5, 30.0], "elements": "O O Si O O O O Si Si O O Si O O O Si O O Si Si Si O O Si O O O Si O O Si Si O O O O O Si Si O O O Si Si O O Si O O Si O O O O O O O O O Si O Si Si O O O O Si Si O O Si Hf O O O Hf Hf O O O Hf O Hf O Hf Hf O O Hf Hf O O O O Hf O O O O Hf Hf O Hf Hf O O O O O O O O O Hf Hf Hf Hf O O O O O Hf O O Hf O O O O Hf O O O Hf Hf O O O Hf O O O O O O O O Tb O O O Tb Nb O O Nb O Tb O O Nb O O Nb O Tb", "tags": "100010111010110001101101111100110011101101010001000101011110010100001000112212121111212222222122211212122112112211121222122111111112122211221221111111111111111111111111", "positions_angstrom": [[9.961, 2.993, 10.15], [0.514, 7.755, 8.294], [7.578, 5.099, 6.332], [5.448, 2.96, 7.686], [8.402, 0.819, 11.253], [6.96, 9.418, 6.115], [10.45, 7.595, 13.732], [9.147, 4.368, 10.46], [3.098, 9.718, 10.345], [1.35, 4.02, 5.748], [1.078, 10.022, 13.641], [0.034, 3.964, 6.732], [0.385, 0.965, 11.432], [5.25, 4.393, 18.56], [3.249, 5.728, 5.978], [6.077, 6.374, 8.586], [7.47, 6.648, 5.758], [9.764, 5.794, 9.914], [9.693, 1.393, 10.43], [3.808, 7.034, 6.742], [6.164, 3.415, 10.599], [7.625, 3.891, 10.059], [5.039, 7.69, 5.913], [10.332, 9.146, 14.211], [7.972, 7.508, 15.137], [6.719, 0.3, 13.323], [5.978, 1.808, 10.53], [5.598, 5.843, 11.645], [6.71, 7.757, 8.019], [0.316, 5.029, 7.924], [5.317, 0.754, 9.471], [1.522, 0.768, 12.611], [4.504, 6.445, 8.116], [2.979, 3.756, 7.819], [4.794, 2.484, 17.004], [2.704, 0.206, 11.585], [9.228, 4.533, 12.07], [4.164, 3.02, 8.643], [1.114, 6.476, 13.781], [8.992, 9.856, 13.607], [4.05, 3.232, 5.495], [1.956, 6.09, 9.729], [5.555, 2.891, 6.08], [8.194, 0.619, 12.86], [9.461, 0.794, 8.926], [3.743, 1.508, 9.052], [9.966, 0.881, 7.396], [4.71, 9.904, 10.09], [0.534, 10.145, 7.084], [2.902, 4.169, 6.228], [2.411, 9.718, 8.823], [6.216, 6.325, 10.205], [6.595, 4.036, 5.568], [5.996, 4.267, 11.972], [0.008, 2.388, 7.12], [7.531, 9.005, 17.094], [6.162, 6.608, 12.941], [1.63, 6.375, 12.274], [4.005, 5.962, 11.517], [0.559, 6.25, 8.934], [9.084, 4.483, 6.166], [4.783, 4.108, 16.988], [1.488, 8.949, 7.738], [4.794, 3.924, 9.826], [8.576, 0.774, 6.586], [6.12, 1.372, 5.905], [6.996, 5.216, 7.867], [7.029, 0.372, 6.841], [2.642, 6.669, 11.085], [2.605, 8.134, 6.852], [6.599, 0.377, 8.465], [6.583, 7.89, 6.394], [6.65, 6.096, 14.796], [2.24, 6.893, 14.888], [6.426, 5.583, 24.497], [1.507, 0.335, 22.691], [4.103, 3.878, 20.393], [2.618, 9.082, 22.973], [8.818, 2.034, 13.437], [9.284, 3.833, 22.492], [2.862, 0.465, 18.98], [1.48, 5.445, 18.664], [7.958, 4.058, 18.922], [9.369, 3.754, 20.398], [3.984, 2.085, 24.461], [3.453, 7.264, 16.383], [0.032, 0.332, 24.078], [4.037, 0.336, 22.497], [9.232, 2.084, 24.452], [2.621, 2.085, 22.982], [7.868, 5.582, 22.969], [9.231, 5.588, 24.448], [6.427, 9.078, 24.497], [5.294, 2.172, 20.271], [1.175, 2.083, 24.505], [5.282, 0.329, 24.082], [4.034, 3.832, 22.498], [2.881, 8.958, 20.706], [7.976, 2.683, 16.822], [6.753, 3.83, 22.69], [4.129, 7.315, 20.355], [5.281, 7.33, 24.075], [5.395, 9.148, 20.623], [5.282, 3.831, 24.083], [7.87, 2.082, 22.974], [3.405, 4.905, 16.601], [0.714, 5.006, 16.941], [1.504, 3.833, 22.691], [2.873, 5.637, 20.791], [2.947, 9.125, 16.933], [9.282, 7.332, 22.486], [6.754, 0.331, 22.687], [2.832, 2.067, 20.841], [5.355, 0.124, 18.468], [6.76, 5.719, 19.305], [0.029, 3.833, 24.08], [6.796, 9.117, 19.144], [2.618, 5.584, 22.975], [1.174, 5.585, 24.499], [9.286, 0.336, 22.49], [0.088, 9.052, 20.496], [4.032, 7.33, 22.491], [6.427, 2.079, 24.501], [4.298, 0.371, 20.41], [0.318, 0.473, 18.759], [8.538, 5.784, 16.964], [9.455, 0.34, 20.364], [8.178, 2.123, 20.824], [2.51, 3.741, 19.028], [2.107, 1.878, 17.068], [5.214, 7.466, 15.513], [0.029, 7.332, 24.072], [8.092, 9.049, 20.832], [1.501, 7.333, 22.68], [3.984, 9.08, 24.447], [7.868, 9.081, 22.967], [3.84, 0.579, 17.009], [5.516, 7.34, 18.794], [6.752, 7.332, 22.68], [1.176, 9.079, 24.497], [9.519, 7.379, 20.348], [9.233, 9.083, 24.442], [3.982, 5.585, 24.452], [8.137, 5.629, 20.873], [4.865, 0.019, 15.528], [0.082, 5.57, 20.114], [0.605, 4.95, 14.1], [8.119, 4.651, 14.537], [8.042, 7.378, 18.922], [6.764, 2.055, 18.562], [0.243, 2.104, 20.639], [5.408, 5.566, 20.745], [10.156, 3.089, 15.559], [1.56, 9.07, 18.789], [9.245, 3.95, 17.066], [10.355, 3.284, 18.559], [2.788, 7.005, 18.499], [1.517, 1.944, 19.133], [10.114, 8.938, 15.852], [6.539, 9.445, 14.969], [5.886, 4.749, 16.028], [2.878, 8.235, 10.914], [8.924, 7.748, 16.882], [7.993, 0.292, 18.99], [10.448, 7.553, 18.243], [9.458, 3.762, 13.771], [1.764, 2.064, 13.549], [1.799, 3.428, 15.496]]}, "structure_after_r2SCAN": {"cell_angstrom": [10.5, 10.5, 30.0], "elements": "O O Si O O O O Si Si O O Si O O O Si O O Si Si Si O O Si O O O Si O O Si Si O O O O O Si Si O O O Si Si O O Si O O Si O O O O O O O O O Si O Si Si O O O O Si Si O O Si Hf O O O Hf Hf O O O Hf O Hf O Hf Hf O O Hf Hf O O O O Hf O O O O Hf Hf O Hf Hf O O O O O O O O O Hf Hf Hf Hf O O O O O Hf O O Hf O O O O Hf O O O Hf Hf O O O Hf O O O O O O O O Tb O O O Tb Nb O O Nb O Tb O O Nb O O Nb O Tb", "tags": "100010111010110001101101111100110011101101010001000101011110010100001000112212121111212222222122211212122112112211121222122111111112122211221221111111111111111111111111", "positions_angstrom": [[9.902, 3.033, 10.247], [0.514, 7.755, 8.294], [7.578, 5.099, 6.332], [5.448, 2.96, 7.686], [8.311, 0.839, 11.142], [6.96, 9.418, 6.115], [10.128, 7.637, 13.544], [9.063, 4.424, 10.428], [3.111, 9.678, 10.328], [1.35, 4.02, 5.748], [0.884, 9.988, 13.596], [0.034, 3.964, 6.732], [0.322, 0.919, 11.373], [4.776, 4.326, 18.001], [3.249, 5.728, 5.978], [6.077, 6.374, 8.586], [7.47, 6.648, 5.758], [9.737, 5.818, 9.879], [9.639, 1.416, 10.41], [3.808, 7.034, 6.742], [6.134, 3.44, 10.591], [7.572, 3.899, 9.982], [5.039, 7.69, 5.913], [10.06, 9.175, 14.101], [7.683, 7.645, 14.824], [6.497, 0.496, 13.14], [5.944, 1.836, 10.533], [5.502, 5.859, 11.613], [6.71, 7.757, 8.019], [0.316, 5.029, 7.924], [5.317, 0.769, 9.472], [1.417, 0.67, 12.553], [4.504, 6.445, 8.116], [2.979, 3.756, 7.819], [3.764, 2.63, 16.292], [2.632, 0.09, 11.593], [8.976, 4.717, 12.019], [4.164, 3.02, 8.643], [0.857, 6.578, 13.642], [8.792, 9.983, 13.484], [4.05, 3.232, 5.495], [1.956, 6.055, 9.698], [5.555, 2.891, 6.08], [7.999, 0.717, 12.729], [9.461, 0.794, 8.926], [3.743, 1.508, 9.052], [9.966, 0.881, 7.396], [4.717, 9.928, 10.111], [0.534, 10.145, 7.084], [2.902, 4.169, 6.228], [2.411, 9.718, 8.823], [6.152, 6.339, 10.199], [6.595, 4.036, 5.568], [5.997, 4.315, 11.961], [0.008, 2.388, 7.12], [6.982, 9.216, 16.672], [6.002, 6.771, 12.839], [1.483, 6.522, 12.173], [3.894, 5.827, 11.55], [0.559, 6.25, 8.934], [9.084, 4.483, 6.166], [4.166, 4.175, 16.476], [1.488, 8.949, 7.738], [4.77, 3.939, 9.821], [8.576, 0.774, 6.586], [6.12, 1.372, 5.905], [6.996, 5.216, 7.867], [7.029, 0.372, 6.841], [2.61, 6.638, 11.059], [2.605, 8.134, 6.852], [6.599, 0.377, 8.465], [6.583, 7.89, 6.394], [6.285, 6.132, 14.71], [1.914, 7.092, 14.75], [5.635, 5.736, 24.08], [0.716, 0.488, 22.274], [3.387, 4.041, 19.955], [1.827, 9.235, 22.556], [8.579, 2.173, 13.257], [8.493, 3.986, 22.075], [2.198, 0.574, 18.594], [0.647, 5.597, 18.319], [7.428, 4.23, 18.498], [8.748, 3.893, 20.028], [3.193, 2.238, 24.044], [3.117, 7.347, 16.29], [-0.76, 0.484, 23.661], [3.246, 0.488, 22.08], [8.441, 2.237, 24.035], [1.83, 2.238, 22.564], [7.077, 5.735, 22.552], [8.44, 5.74, 24.031], [5.636, 9.231, 24.08], [4.532, 2.32, 19.905], [0.384, 2.236, 24.088], [4.491, 0.482, 23.665], [3.243, 3.985, 22.08], [2.124, 9.1, 20.313], [7.433, 2.735, 16.471], [5.962, 3.983, 22.273], [3.361, 7.435, 19.91], [4.49, 7.483, 23.658], [4.644, 9.246, 20.119], [4.491, 3.984, 23.666], [7.079, 2.235, 22.557], [2.871, 5.162, 16.304], [-0.317, 5.472, 16.634], [0.713, 3.986, 22.274], [2.109, 5.757, 20.427], [2.424, 9.198, 16.711], [8.49, 7.484, 22.068], [5.963, 0.484, 22.27], [2.046, 2.212, 20.409], [4.721, 0.362, 18.064], [6.119, 5.879, 18.746], [-0.762, 3.986, 23.663], [6.1, 9.32, 18.699], [1.827, 5.737, 22.558], [0.382, 5.738, 24.082], [8.494, 0.489, 22.073], [-0.656, 9.211, 20.147], [3.241, 7.483, 22.074], [5.636, 2.232, 24.084], [3.57, 0.499, 20.021], [-0.382, 0.624, 18.406], [7.365, 5.985, 16.696], [8.774, 0.481, 19.99], [7.398, 2.309, 20.374], [1.872, 3.924, 18.556], [1.355, 1.858, 16.777], [4.89, 7.452, 15.37], [-0.762, 7.485, 23.655], [7.321, 9.219, 20.44], [0.71, 7.486, 22.263], [3.193, 9.233, 24.03], [7.077, 9.234, 22.55], [3.225, 0.602, 16.618], [4.702, 7.448, 18.196], [5.961, 7.485, 22.263], [0.385, 9.232, 24.08], [8.76, 7.544, 19.989], [8.442, 9.236, 24.025], [3.191, 5.738, 24.035], [7.325, 5.809, 20.432], [4.307, -0.038, 15.197], [-0.656, 5.704, 19.855], [0.426, 5.007, 13.93], [7.972, 4.818, 14.567], [7.305, 7.602, 18.539], [6.172, 2.25, 18.338], [-0.519, 2.246, 20.273], [4.628, 5.701, 20.13], [9.839, 3.184, 15.412], [0.823, 9.21, 18.357], [8.536, 4.129, 16.688], [9.838, 3.526, 18.191], [2.039, 7.113, 18.21], [0.843, 2.093, 18.706], [9.792, 8.975, 15.734], [6.016, 9.449, 14.548], [5.233, 4.524, 15.312], [3.017, 8.16, 10.831], [8.311, 7.892, 16.567], [7.339, 0.422, 18.598], [9.73, 7.615, 18.049], [9.236, 3.865, 13.674], [1.682, 1.979, 13.467], [1.555, 3.364, 15.209]]}, "notes_on_the_results": {"known_limit": "Where our DFT code holds a lanthanide's 4f shell in the core, it uses pslibrary's PAW files with an added f projector. That projector was set by agreement with VASP, so a repeat in VASP isn't wholly independent. "}, "run_times": ["melt and quench of 2 cells with the learned potential PET-MAD, 64 runs (168 atoms): 2,110 to 5,756 s each on 4 vCPUs (AMD EPYC, Intel Xeon).", "r²SCAN relaxation in our DFT code, 128 runs (168 atoms): 141 to 1,227 s each on 16 vCPUs (AMD EPYC, Intel Xeon).", "HSE06 single point in our DFT code, 4 runs (168 atoms): 643 to 1,823 s each on 16 vCPUs (AMD EPYC, Intel Xeon)."]}